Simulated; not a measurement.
{"material": "amorphous SiO₂/largely crystalline HfO₂ with an oxide layer of 50% Ca and 50% Zr", "family": "dipole layers between amorphous silica and largely crystalline hafnia", "design": {"dopant": "Zr", "codopant": "Ca", "share": 50}, "added_cations_1e14_per_cm2": {"Ca": 3.63, "Zr": 3.63}, "method": "Learned potentials made this structure. NEP89 quenched the two films, and PET-MAD relaxed them, and then, with every mass set to 25 u, melted the middle of the stack at 5000 K, held it at 3200 K for 4.5 ps, cooled it to 1400 K in 9 ps and then to 100 K, and relaxed it. r²SCAN at 500 eV (PAW, Γ point, dipole correction) then relaxed it for up to 12 steps, towards 0.12 eV/Å. Atoms tagged 0 stayed where the potentials put them, and those tagged 2 moved as one body. The undoped stacks' and crystalline oxides' values were calculated beforehand in the DFT code, with the same PAW files. A threshold shift is the vacuum step of a blank, which is the same stack with a layer of HfO₂, less this stack's.", "check_against_measurements": "This method missed its check: for six elements, differences between mean shifts were 0.32 V off, where 0.25 was allowed and predicting no change gives 0.44. That supports a large change's direction, and not its size. The other quantities are unchecked. No measured shift was compared for Ca. No measured shift was compared for Zr.", "limits": "There is no silicon channel, gate metal or fixed charge, and the layer was put at the interface by hand. The potentials have no explicit long-range electrostatics. PET-MAD's energies favour large dipoles more than r²SCAN's do, so it probably exaggerates differences between layers. The slab's free faces can set its gap. The melt's height is fixed by an assumed volume for each oxide, which the added thickness mostly repeats.", "note": "This is one small glass. Its step scatters from glass to glass by 0.6 to 1.2 V, depending on the layer, so only the mean of many is a prediction. A state's shares are as the DFT code divides it among the atoms, and another division would give other shares.", "zero_of_the_shifts": "The blank only adds HfO₂ to HfO₂, which should shift nothing, yet its vacuum step lies 0.26 ± 0.05 V from that of the stack with no layer, for an unknown cause. So the zero of these shifts is unsure by about that much, and those from the blank were mostly more negative than the measured ones.", "threshold_shift_of_all_cells_V": {"mean": -0.482, "standard_error": 0.075, "cells": 127, "mean_from_the_stack_with_no_layer": -0.213}, "r2SCAN": {"vacuum_step_hafnia_less_silica_eV": 0.455, "slab_gap_eV": 3.511, "highest_filled_state_shares": {"O": 0.96, "Si": 0.0, "Hf": 0.04, "Ca": 0.0, "Zr": 0.0}, "lowest_empty_state_shares": {"O": 0.7, "Si": 0.26, "Hf": 0.01, "Ca": 0.02, "Zr": 0.01}, "threshold_shift_V": -1.732, "largest_force_left_eV_per_angstrom": 0.094, "dopants": {"Ca": {"effective_coordination_number": 4.75, "oxygen_bond_angstrom": 2.361, "share_of_its_oxygens_on_Si": 0.3, "share_of_its_oxygens_on_Hf": 0.75}, "Zr": {"effective_coordination_number": 5.29, "oxygen_bond_angstrom": 2.093, "share_of_its_oxygens_on_Si": 0.17, "share_of_its_oxygens_on_Hf": 0.78}}, "Si_O_Si_bridges": 45, "oxygens_on_one_Si": 6, "O_O_bonds": 0}, "structure_from_the_learned_potentials": {"cell_angstrom": [10.5, 10.5, 29.0], "elements": "O O O O O O Si O Si Si Si O O O O O Si Si Si O O O O O O Si Si Si O O O Si O O O O Si O O O O Si O O O O Si Si O O Si Si O O Si O O O O O Si Si Si Si O O O Si O O O Si O O Hf O O Hf Hf Hf O O O Hf O O O O Hf O O O Hf O O Hf O O O O Hf O Hf O O Hf O O O O O O Hf Hf Hf O Hf Hf O O O Hf Hf O Hf O O O Hf O Hf O O O O O O O O Hf Hf O O Hf O Ca O O Ca Zr O O O Zr Ca O O O Zr O Ca O Zr O", "tags": "01000110010010111010110110011101111010000110111101110000110000011010101022221112112112212212212122211122122221112211111112221112121121212122221111111111111111111111", "positions_angstrom": [[2.609, 7.785, 8.37], [10.288, 0.037, 10.691], [5.663, 5.964, 8.587], [4.306, 8.141, 6.422], [8.296, 1.01, 6.259], [9.2, 5.762, 11.903], [8.008, 2.229, 12.244], [8.242, 5.737, 7.582], [5.286, 4.387, 8.521], [10.1, 4.402, 11.815], [10.488, 8.053, 6.536], [6.395, 3.799, 7.512], [4.009, 4.064, 12.098], [2.153, 3.563, 5.802], [5.422, 3.739, 9.974], [1.638, 9.987, 9.009], [2.623, 4.8, 11.57], [8.825, 5.439, 6.096], [1.322, 8.4, 9.058], [3.838, 4.085, 7.859], [5.216, 0.447, 10.642], [3.135, 6.338, 11.645], [0.274, 1.742, 6.092], [9.273, 3.229, 12.555], [3.926, 8.789, 11.52], [6.728, 1.001, 6.589], [0.624, 3.317, 6.336], [2.321, 7.684, 14.724], [7.736, 6.812, 9.915], [2.484, 0.398, 11.37], [6.477, 1.127, 8.217], [6.055, 0.022, 9.322], [6.847, 9.96, 15.211], [7.624, 9.993, 9.655], [6.545, 2.992, 12.201], [6.797, 8.0, 7.606], [1.019, 3.546, 9.424], [1.538, 8.068, 6.018], [9.853, 0.628, 8.286], [2.889, 5.972, 6.347], [6.051, 10.086, 6.165], [2.604, 7.852, 11.689], [1.362, 2.012, 9.737], [4.785, 4.361, 5.442], [7.744, 1.274, 13.53], [2.274, 4.409, 10.03], [4.047, 10.438, 11.675], [1.312, 0.494, 10.228], [9.567, 6.902, 5.798], [10.215, 4.023, 10.248], [8.972, 0.469, 9.77], [7.737, 6.465, 11.506], [9.976, 4.324, 5.766], [4.895, 9.647, 8.487], [7.15, 6.618, 8.399], [6.222, 2.207, 5.605], [4.465, 0.423, 13.14], [1.352, 7.993, 10.643], [7.487, 4.775, 5.333], [0.604, 3.731, 7.89], [3.409, 4.463, 6.325], [5.507, 8.925, 7.168], [6.265, 3.812, 5.891], [5.57, 4.082, 11.539], [1.98, 8.16, 13.143], [0.049, 7.833, 8.188], [1.169, 4.61, 12.357], [2.859, 7.511, 6.787], [6.357, 5.519, 11.786], [9.984, 9.557, 6.187], [8.328, 1.656, 10.724], [9.77, 0.587, 6.679], [8.762, 3.671, 21.653], [1.77, 8.922, 21.66], [7.013, 10.336, 22.138], [3.513, 1.276, 23.667], [3.389, 4.55, 17.294], [7.212, 8.467, 16.672], [3.549, 2.626, 16.732], [5.264, 2.423, 23.241], [6.974, 2.54, 19.712], [0.409, 2.887, 18.472], [3.518, 8.968, 23.618], [4.606, 6.092, 16.631], [4.035, 0.615, 15.984], [1.766, 6.2, 21.85], [7.016, 6.527, 23.662], [9.797, 7.589, 18.962], [7.014, 5.086, 22.137], [1.765, 3.673, 21.656], [6.032, 5.264, 15.141], [5.268, 3.669, 21.654], [3.514, 10.335, 22.142], [5.637, 9.808, 17.779], [8.764, 8.92, 21.656], [8.432, 6.038, 18.83], [0.016, 6.527, 23.665], [5.263, 0.949, 21.853], [7.015, 1.278, 23.663], [3.672, 9.82, 19.55], [8.794, 9.226, 19.563], [8.357, 9.897, 17.678], [8.764, 2.424, 23.238], [3.516, 3.718, 23.612], [8.53, 4.133, 17.88], [1.767, 7.672, 23.242], [1.765, 0.95, 21.852], [0.014, 1.278, 23.665], [3.516, 6.525, 23.663], [2.37, 1.07, 17.768], [3.443, 6.54, 14.853], [10.487, 10.223, 19.971], [0.015, 10.337, 22.141], [3.515, 5.086, 22.137], [0.394, 0.751, 18.222], [10.246, 10.414, 13.92], [6.856, 1.042, 18.339], [5.4, 3.946, 19.431], [7.137, 7.728, 18.939], [4.132, 7.599, 18.058], [9.046, 8.711, 15.538], [5.266, 7.672, 23.238], [1.765, 2.423, 23.24], [0.014, 8.968, 23.616], [5.277, 8.677, 19.486], [3.746, 4.879, 20.036], [1.744, 2.904, 15.73], [8.765, 0.947, 21.85], [3.284, 9.736, 17.466], [5.263, 8.921, 21.654], [0.023, 3.677, 16.552], [7.106, 5.068, 20.058], [5.266, 6.198, 21.848], [1.06, 9.301, 17.494], [7.012, 8.969, 23.613], [6.017, 4.997, 17.719], [7.015, 3.72, 23.614], [6.92, 10.13, 20.015], [0.012, 3.72, 23.612], [0.014, 5.088, 22.138], [8.765, 7.672, 23.241], [8.766, 6.199, 21.851], [10.227, 1.263, 16.352], [8.95, 3.186, 19.621], [4.988, 2.302, 18.247], [1.713, 4.877, 19.129], [8.92, 1.346, 18.864], [0.8, 7.25, 15.078], [9.844, 8.24, 13.421], [7.084, 3.932, 16.142], [5.127, 2.858, 15.406], [10.029, 5.011, 19.942], [8.936, 3.847, 15.364], [10.374, 7.577, 16.863], [1.598, 0.64, 14.911], [0.432, 5.572, 17.188], [7.628, 7.641, 12.569], [5.66, 7.667, 15.846], [8.816, 0.329, 15.195], [8.414, 6.745, 16.897], [5.654, 6.937, 13.727], [7.216, 1.748, 16.417], [5.606, 0.984, 14.774], [2.751, 9.006, 15.532]]}, "structure_after_r2SCAN": {"cell_angstrom": [10.5, 10.5, 29.0], "elements": "O O O O O O Si O Si Si Si O O O O O Si Si Si O O O O O O Si Si Si O O O Si O O O O Si O O O O Si O O O O Si Si O O Si Si O O Si O O O O O Si Si Si Si O O O Si O O O Si O O Hf O O Hf Hf Hf O O O Hf O O O O Hf O O O Hf O O Hf O O O O Hf O Hf O O Hf O O O O O O Hf Hf Hf O Hf Hf O O O Hf Hf O Hf O O O Hf O Hf O O O O O O O O Hf Hf O O Hf O Ca O O Ca Zr O O O Zr Ca O O O Zr O Ca O Zr O", "tags": "01000110010010111010110110011101111010000110111101110000110000011010101022221112112112212212212122211122122221112211111112221112121121212122221111111111111111111111", "positions_angstrom": [[2.609, 7.785, 8.37], [10.25, 0.004, 10.672], [5.663, 5.964, 8.587], [4.306, 8.141, 6.422], [8.296, 1.01, 6.259], [9.101, 5.729, 11.925], [7.964, 2.209, 12.202], [8.242, 5.737, 7.582], [5.286, 4.387, 8.521], [10.038, 4.396, 11.802], [10.488, 8.053, 6.536], [6.395, 3.799, 7.512], [3.959, 4.046, 12.074], [2.153, 3.563, 5.802], [5.383, 3.711, 9.954], [1.612, 9.996, 8.968], [2.573, 4.792, 11.57], [8.825, 5.439, 6.096], [1.315, 8.409, 9.04], [3.838, 4.085, 7.859], [5.186, 0.445, 10.615], [3.086, 6.33, 11.624], [0.274, 1.742, 6.092], [9.265, 3.166, 12.497], [3.863, 8.769, 11.435], [6.728, 1.001, 6.589], [0.624, 3.317, 6.336], [2.122, 7.651, 14.626], [7.743, 6.8, 9.898], [2.442, 0.394, 11.302], [6.477, 1.127, 8.217], [6.051, 0.02, 9.322], [6.63, 9.905, 15.075], [7.61, 9.971, 9.639], [6.534, 3.02, 12.153], [6.797, 8.0, 7.606], [0.965, 3.563, 9.438], [1.538, 8.068, 6.018], [9.853, 0.628, 8.286], [2.889, 5.972, 6.347], [6.051, 10.086, 6.165], [2.539, 7.841, 11.647], [1.258, 2.02, 9.746], [4.785, 4.361, 5.442], [7.643, 1.218, 13.423], [2.235, 4.402, 10.025], [3.989, 10.414, 11.609], [1.257, 0.493, 10.195], [9.567, 6.902, 5.798], [10.155, 4.085, 10.216], [8.948, 0.46, 9.758], [7.658, 6.446, 11.489], [9.976, 4.324, 5.766], [4.895, 9.647, 8.487], [7.15, 6.618, 8.399], [6.222, 2.207, 5.605], [4.374, 0.386, 13.066], [1.299, 7.97, 10.597], [7.487, 4.775, 5.333], [0.604, 3.731, 7.89], [3.409, 4.463, 6.325], [5.507, 8.925, 7.168], [6.265, 3.812, 5.891], [5.516, 4.074, 11.52], [1.87, 8.185, 13.057], [0.049, 7.833, 8.188], [1.109, 4.603, 12.332], [2.859, 7.511, 6.787], [6.265, 5.529, 11.706], [9.984, 9.557, 6.187], [8.286, 1.661, 10.662], [9.77, 0.587, 6.679], [8.467, 3.643, 21.469], [1.474, 8.894, 21.476], [6.718, 10.308, 21.954], [3.218, 1.248, 23.483], [3.135, 4.529, 17.15], [6.969, 8.417, 16.538], [3.288, 2.628, 16.571], [4.969, 2.395, 23.057], [6.691, 2.519, 19.54], [0.142, 2.853, 18.333], [3.223, 8.939, 23.434], [4.361, 6.059, 16.493], [3.769, 0.618, 15.826], [1.471, 6.172, 21.666], [6.72, 6.499, 23.478], [9.513, 7.569, 18.788], [6.719, 5.058, 21.953], [1.47, 3.644, 21.472], [5.801, 5.251, 14.961], [4.972, 3.641, 21.47], [3.219, 10.307, 21.958], [5.346, 9.781, 17.614], [8.469, 8.892, 21.472], [8.154, 5.998, 18.667], [-0.279, 6.498, 23.481], [4.968, 0.92, 21.669], [6.72, 1.249, 23.479], [3.408, 9.785, 19.394], [8.514, 9.198, 19.396], [8.09, 9.882, 17.499], [8.468, 2.396, 23.054], [3.221, 3.69, 23.428], [8.271, 4.097, 17.702], [1.472, 7.643, 23.058], [1.47, 0.922, 21.668], [-0.281, 1.25, 23.481], [3.221, 6.497, 23.479], [2.098, 1.054, 17.59], [3.218, 6.483, 14.709], [10.2, 10.197, 19.793], [-0.28, 10.309, 21.957], [3.22, 5.058, 21.952], [0.123, 0.73, 18.072], [10.062, 10.356, 13.833], [6.581, 1.015, 18.189], [5.112, 3.913, 19.268], [6.867, 7.715, 18.75], [3.89, 7.542, 17.914], [8.825, 8.65, 15.404], [4.97, 7.644, 23.054], [1.47, 2.395, 23.056], [-0.281, 8.94, 23.432], [5.005, 8.634, 19.334], [3.465, 4.856, 19.855], [1.476, 2.896, 15.575], [8.469, 0.919, 21.666], [3.052, 9.741, 17.329], [4.968, 8.892, 21.47], [-0.262, 3.631, 16.406], [6.817, 5.037, 19.874], [4.97, 6.17, 21.664], [0.776, 9.287, 17.312], [6.717, 8.941, 23.429], [5.765, 4.968, 17.548], [6.72, 3.692, 23.43], [6.633, 10.102, 19.83], [-0.283, 3.691, 23.428], [-0.281, 5.059, 21.954], [8.47, 7.644, 23.057], [8.47, 6.171, 21.666], [9.962, 1.276, 16.209], [8.663, 3.152, 19.458], [4.704, 2.268, 18.083], [1.425, 4.823, 18.994], [8.636, 1.321, 18.688], [0.594, 7.23, 14.932], [9.681, 8.214, 13.329], [6.833, 3.923, 15.978], [4.885, 2.865, 15.276], [9.733, 4.989, 19.759], [8.676, 3.826, 15.185], [10.13, 7.53, 16.726], [1.364, 0.624, 14.845], [0.173, 5.533, 17.03], [7.505, 7.65, 12.502], [5.42, 7.634, 15.708], [8.601, 0.249, 15.09], [8.155, 6.689, 16.732], [5.467, 6.96, 13.614], [6.943, 1.71, 16.253], [5.405, 0.964, 14.743], [2.564, 8.951, 15.446]]}, "run_times": ["melt and quench of 2 cells with the learned potential PET-MAD, 64 runs (164 atoms): 1,963 to 5,732 s each on 4 vCPUs (AMD EPYC, Intel Xeon).", "r²SCAN relaxation, 127 runs (164 atoms): 104 to 916 s each on 16 vCPUs (AMD EPYC, Intel Xeon).", "HSE06 single point, 4 runs (164 atoms): 477 to 692 s each on 16 vCPUs (AMD EPYC, Intel Xeon)."]}